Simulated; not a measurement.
{"formula": "Mo2BC", "space_group": "Cmcm", "property": "relaxed structure and ground state", "method": {"name": "B3LYP", "program": "dft", "in_general": "The crystal is relaxed with density functional theory in a plane-wave PAW code, using B3LYP, a hybrid functional that was fitted to molecules, with a fifth of exact exchange, with spin. DFT starts from a learned potential's guess (PET-MAD or PET-OMat) where that lies near the starting structure, and from the starting structure too where the guess goes far. A few collinear magnetic orders are tried wherever a moment survives, and the relaxation keeps the starting symmetry unless such an order lowers it. All this is at 0 K, for perfectly ordered crystals, without zero-point energy, spin–orbit coupling, a Hubbard U or long-range dispersion forces. Here r²SCAN relaxes each crystal first and searches its magnetic orders. B3LYP then relaxes it again on a coarser k-mesh, and its energy is corrected to the usual mesh by the change that r²SCAN shows between the two. In HSE06, where we tested it, that leaves an error of about 2 meV per atom in an insulator, and up to 20 in a metal. Where both functionals give a crystal no moments and a gap of over 0.15 eV, and r²SCAN shows that the coarser mesh displaces its structure, that is corrected in the same way."}, "notes": ["B3LYP began from r²SCAN's result, and ran on a coarser k-mesh. Its energy is corrected to the usual mesh by the change that r²SCAN shows between the two, which in a metal leaves it uncertain by 5 to 20 meV per atom."], "values": {"volume_Å3_per_atom": 10.48, "density_g_per_cm3": 8.5, "formation_energy_eV_per_atom": -0.157, "band_gap_eV": 0.0, "magnetic_order": "none"}, "structure": {"cell": {"a": 3.113, "b": 17.559, "c": 3.069}, "sites": [["Mo", "4c", 0, 0.072, 0.25], ["Mo", "4c", 0, 0.3148, 0.25], ["B", "4c", 0, 0.4726, 0.25], ["C", "4c", 0, 0.1908, 0.25]], "relaxed_in": "B3LYP", "starting_structure": "a calculated one from the Materials Project", "before_relaxation": {"space_group": "Cmcm", "cell": {"a": 3.115, "b": 17.541, "c": 3.077}, "sites": [["Mo", "4c", 0, 0.0719, 0.25], ["Mo", "4c", 0, 0.3145, 0.25], ["B", "4c", 0, 0.4721, 0.25], ["C", "4c", 0, 0.1912, 0.25]]}}, "notes_on_the_results": {"notes": ["Relaxed Mo₂BC: space group Cmcm, 8 atoms in the primitive cell, 10.48 Å³ per atom, 8.50 g/cm³", "Neighbours: Mo1 has 1 C at 2.09 Å, 6 B (4 at 2.32 and 2 at 2.34 Å) and 10 Mo at 2.95 to 3.11 Å. Mo2 has 5 C (1 at 2.18 and 4 at 2.19 Å), 1 B at 2.77 Å and 12 Mo at 2.95 to 3.16 Å [MoC₅B octahedron, uneven bonds]. B has 2 B at 1.81 Å (116° apart) and 7 Mo (4 at 2.32, 2 at 2.34 and 1 at 2.77 Å). C has 6 Mo (1 at 2.09, 1 at 2.18 and 4 at 2.19 Å).", "Formation energy: −0.157 eV per atom, from bcc Mo (space group Im-3m), α-rhombohedral B (space group R-3m) and graphite (space group P6_3/mmc).", "Magnetism: no moments. No lower state with moments came from a search in r²SCAN, or from a start with high spins in B3LYP.", "r²SCAN had relaxed the crystal to 10.33 Å³ per atom.", "Band gap (B3LYP): none, so it is a metal."]}, "run_times": {"this_calculation": ["r²SCAN single point, 15 runs: from 5 s (8 atoms, 384 k-points, light settings) to 32 s (16 atoms, 240 k-points, spin-polarised, light settings) on 4 vCPUs, summing to 3.6 min.", "r²SCAN relaxation, 2 runs (8 atoms): 14 s (1,056 k-points, 4 steps) and 23 s (560 k-points, 6 steps) on 4 vCPUs.", "B3LYP single point, 3 runs (8 atoms, 160 k-points): from 57 s to 3.5 min (spin-polarised) on 16 vCPUs (AMD EPYC), summing to 6.3 min.", "B3LYP relaxation (8 atoms, 160 k-points, 6 steps): 1.8 min on 16 vCPUs (AMD EPYC).", "Together these used 2.5 vCPU-hours."]}}